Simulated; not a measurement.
{"formula": "Li2InNpO6", "space_group": "R3", "property": "refractive index and optical absorption", "method": {"name": "r²SCAN by independent particles, moved to HSE06's gap, without excitons, local fields, phonons or spin–orbit coupling", "program": "dft", "known_error": "In our tests on 54 crystals with direct gaps over 1.2 eV, it missed the refractive index measured below the gap by 3% on average, while Abbe numbers were about a quarter too high, and absorption near the edge was often only half the measured."}, "notes": ["The onsets share the error of HSE06's gap. In our three tests on gaps that end in an empty f level, HSE06 without spin–orbit coupling lay 0 to 1.1 eV above the measured optical gap.", "Coordinates of k are in the reciprocal axes of the conventional cell.", "The remaining notes are on the crystal's structure and ground state.", "Where empty 5f levels set the gap, that in r²SCAN can be far narrower than a hybrid functional's, and we haven't tested it against measurement.", "With spin–orbit coupling a gap in r²SCAN is usually too narrow, so it needn't be nearer the real one than the gap without."], "caution": "Some of these results are doubtful; see the notes after them.", "structure": {"cell": {"a": 5.287, "c": 14.378}, "sites": [["Li", "3a", 0, 0, 0], ["Li", "3a", 0, 0, 0.487], ["In", "3a", 0, 0, 0.2109], ["Np", "3a", 0, 0, 0.7066], ["O", "9b", 0.0267, 0.3346, 0.7814], ["O", "9b", 0.0342, 0.6735, 0.2883]], "relaxed_in": "r²SCAN", "starting_structure": "a calculated one from the Alexandria database"}, "values": {"refractive_index_at_long_wavelengths": 2.16, "electronic_permittivity": 4.68, "refractive_index_at_589_nm": 2.26, "birefringence_at_long_wavelengths": 0.001, "birefringence_at_589_nm": 0.006, "abbe_number": 15, "onset_of_direct_absorption_at_1_per_μm_eV": 2.95, "onset_above_band_gap_eV": 0.11, "onset_of_direct_absorption_at_10_per_μm_eV": 3.93, "direct_absorption_at_589_nm_per_μm": 0, "efficiency_of_an_ideal_solar_cell_0.5_μm_thick_by_direct_absorption_percent": 4.8}, "ground_state": {"method": "r²SCAN", "program": "dft", "energy_above_hull_meV_per_atom": 77, "magnetic_order": "none"}, "notes_on_the_results": {"notes": ["Every transition is moved up by 1.68 eV, which makes the least direct gap 2.84 eV, as in HSE06. That is also its band gap.", "The transition across r²SCAN's least direct gap, at the zone-boundary point k = (0.5, 0, 0.5), is forbidden or nearly so: its Kane energy 2|p|²/m is under 0.01 eV. No transition at that point up to 3.0 eV higher has a mean Kane energy of 1 eV.", "Some polarisation reaches 1 per μm at 2.92 eV, and at 3.22 eV all of them do, a spread of 0.30 eV. By axis, it is first reached at 2.92 eV across c and 3.22 eV along c.", "Up to 10 eV, the mean ε₂, smoothed by 0.1 eV, has peaks of 0.33 at 3.2 eV, 6.1 at 4.6 eV and 7.0 at 7.3 eV.", "Sunlight (AM1.5G) offers 2.8 mA/cm² above the band gap of 2.84 eV, of which a film 500 nm thick on a mirror, with no reflection at its front, absorbs 2.1. With only the radiative loss of a perfect absorber with that gap, a film's efficiency would be 4.8%. That is as uncertain as the absorption near the edge.", "The shift exceeds the gap that it corrects, so the strength of the absorption near the edge is uncertain. With an empty 5f shell, the real absorption can begin far under HSE06's gap. UO₃'s begins about 1 eV under it (Wei et al., Chem. Sci. 16, 6744, 2025), and uranyl salts absorb from 2.5 eV (Skrodzki et al., Sci. Rep. 8, 11629, 2018), though our HSE06 gives UO₂F₂ a gap of 5.0 eV. If p, d or f levels of Np form a band edge, spin–orbit coupling mixes them, which can brighten a weak or forbidden transition, though not one that parity forbids, and can shrink the spread between polarisations. r²SCAN misplaces the f levels of Np, so the transitions from or to them are unreliable.", "Spin–orbit coupling, which is left out, narrows the least direct gap by 0.25 eV, and may move the onsets by as much. The Abbe number would be lower, with the edge so near to blue light."]}, "run_times": {"this_property": ["HSE06 single point with band energies (10 atoms, 5×5×5 k-mesh, bands at 3 k-points): 29 s on 16 vCPUs (AMD EPYC).", "r²SCAN single point with independent-particle optics, 2 runs (10 atoms, 162 k-points): 29 s (1 k-point for the optics, 26 empty bands) and 19 min (40 empty bands, k·p interpolation between the k-points) on 4 vCPUs (Intel Xeon).", "Together these used 85 vCPU-minutes."]}}